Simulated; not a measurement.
{"formula": "RbCrP2Se7", "space_group": "C2", "property": "orbital make-up of the electronic states", "method": {"name": "r²SCAN+rVV10, with Löwdin's projections of the states", "program": "our DFT code", "known_error": "In our tests on 61 crystals, our DFT code and VASP agreed within 0.05 eV on a centre and 1 point on a share nine times in ten, but another choice of orbitals often changes a share by 10 to 60% of itself, and typically moves a centre by 0.1 eV, or by 0.3 for an early metal's d and 0.7 for a metal's p."}, "notes": ["Our DFT code projects the states on free atoms' orbitals, made orthogonal by Löwdin's method, and our own script averages over energy, so counts and shares are approximate.", "A shell's centre is the mean energy of the middle 80% of its filled states, over all its element's atoms, and its marks are the means around their 10% and 90% points. Its count includes its share of the bonds, so a formally empty shell has one too.", "Energies are from the valence-band top, and states are counted down to −17 eV. A shell may have gaps between its marks, so its centre is a mean and needn't be a level. Weight in a distant band can pull a mark far out, and the centre too.", "The shares of the highest filled and the lowest empty state are means over any states that are degenerate with them. Those within 0.3 eV can differ, since a flatter band nearby can outweigh that state.", "The rest of the states lies in shells that aren't named, such as most elements' outer s, or in no orbital, as between the atoms. Most metals' empty p shells aren't projected on, so their neighbours' counts and shares take in part of that weight.", "These states are calculated without spin–orbit coupling, which would split Rb 4p and Se 4p.", "The remaining notes are on the crystal's structure and ground state.", "Without a U, the gap in r²SCAN+rVV10 of a compound with moments on an open d shell can be several times too narrow.", "r²SCAN+rVV10 can choose the wrong magnetic order, or give one to a crystal that really has none."], "values": {"filled_shells": {"Rb 4p": {"electrons_per_atom": 6.0, "centre_eV": -10.65, "lower_mark_eV": -10.7, "upper_mark_eV": -10.6}, "Cr 3d": {"electrons_per_atom": 4.7, "centre_eV": -1.78, "lower_mark_eV": -4.1, "upper_mark_eV": -0.4}, "P 3p": {"electrons_per_atom": 3.0, "centre_eV": null, "lower_mark_eV": null, "upper_mark_eV": -3.4}, "Se 4p": {"electrons_per_atom": 4.5, "centre_eV": -2.38, "lower_mark_eV": -5.9, "upper_mark_eV": -0.5}}, "shares_within_0.3_eV_of_the_valence_band_top_percent": {"Se 4p": 82, "Cr 3d": 14, "P 3p": 1, "the rest": 3}, "shares_within_0.3_eV_of_the_conduction_band_bottom_percent": {"Se 4p": 43, "Cr 3d": 34, "P 3p": 5, "the rest": 17}, "shares_of_the_highest_filled_state_percent": {"Se 4p": 84, "Cr 3d": 13, "the rest": 3}, "shares_of_the_lowest_empty_state_percent": {"Se 4p": 45, "Cr 3d": 19, "P 3p": 2, "the rest": 34}}, "structure": {"cell": {"a": 9.077, "b": 10.104, "c": 6.674, "beta": 97.85}, "sites": [["Rb", "2a", 0, 0, 0], ["Cr", "2b", 0, 0.5875, 0.5], ["P", "4c", 0.2021, 0.2398, 0.5774], ["Se", "2b", 0, 0.1027, 0.5], ["Se", "4c", 0.1453, 0.4181, 0.7333], ["Se", "4c", 0.1558, 0.6111, 0.2146], ["Se", "4c", 0.1786, 0.7582, 0.6843]], "relaxed_in": "r²SCAN+rVV10", "starting_structure": "a calculated one from the Open Quantum Materials Database"}, "ground_state": {"method": "r²SCAN+rVV10", "program": "our DFT code", "energy_above_hull_meV_per_atom": 0, "magnetic_order": "antiferromagnetic"}, "notes_on_the_results": {"notes": ["Part of P 3p lies far down, among the s bands, which pull its lower mark down to −13.1 eV, and can pull its centre too, which comes out at −6.65 eV, so neither is given as a value.", "The highest energy at which Rb 4p holds most of the states is −10.53 eV, and the next band begins 0.90 eV above that."]}, "run_times": {"this_property": ["Our DFT code, r²SCAN+rVV10 single point with density of states (22 atoms, 36 k-points, 378-point k-mesh for the density of states, spin-polarised): 7.6 min on 16 vCPUs (AMD EPYC)."]}}